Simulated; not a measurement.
{"formula": "Ge2SeS", "space_group": "Pmc2_1", "property": "point defect", "of": {"defect": "interstitial H"}, "method": {"name": "DD-RSH-CAM supercell at one k-point, with the atoms held where r²SCAN+rVV10 left them after a search in PBEsol, and corrected for its size", "program": "VASP 6.6.1, with our DFT code for the band gap and the permittivities, our DFT code for the step to the valence-band top, and pydefect 0.10.1 for the correction", "known_error": "Hydrogen's levels were 0.13 eV from measured ones on average in eight semiconductors. Any check of this hybrid's levels against measurement, here or in the notes, used r²SCAN's step from the supercell's highest filled level to the valence-band top. None was repeated with the hybrid's own step, which is used here. That step is calculated in our DFT code, and is taken to be the same in VASP."}, "notes": ["Charges from +1 to −1 were calculated, in a supercell of 48 atoms whose images lie 9.7 Å apart. There, at one mean-value k-point, away from Γ, VASP relaxed twelve defect structures with PBEsol, and then, with r²SCAN+rVV10, the best at each charge that the defect held. A relaxation stops, often at its first step in the second functional, once it is predicted to gain under 4 meV more in the first or 8 meV in the second, and that gain is counted. One that runs out of steps may have up to 50 meV left. The size correction (after Kumagai and Oba) uses a static permittivity of 17 to 22 by axis.", "Only its likeliest places were calculated, so a lower one may have been missed. Only the nearest neighbours are listed, so longer bonds may be left out.", "The remaining notes are on the crystal's structure and ground state.", "The gap in r²SCAN+rVV10 is typically 20 to 30% too narrow, by our tests."], "caution": "Some of these results are doubtful; see the notes after them.", "structure": {"cell": {"a": 3.703, "b": 4.499, "c": 10.748}, "sites": [["Ge", "2a", 0, 0.1086, 0], ["Ge", "2b", 0.5, 0.3558, 0.2485], ["Se", "2a", 0, 0.2617, 0.7685], ["S", "2b", 0.5, 0.2392, 0.4682]], "relaxed_in": "r²SCAN+rVV10", "starting_structure": "a calculated one from the Materials Project"}, "values": {"host_band_gap_eV": 1.51, "stable_charges": [1, -1], "transition_levels": [{"charges": "+1/-1", "above_valence_band_eV": 0.83, "below_conduction_band_eV": 0.68}]}, "ground_state": {"method": "r²SCAN+rVV10", "program": "our DFT code", "energy_above_hull_meV_per_atom": 31, "magnetic_order": "none"}, "notes_on_the_results": {"notes": ["VASP then ran DD-RSH-CAM on two of the defect's structures and on the perfect cell, with the atoms held. Those are the states that were stable in r²SCAN or might become so, and the hybrid hasn't tested any other charge. The valence-band top is the perfect cell's highest level, moved by DD-RSH-CAM's own step from its k-point to the true top, and the gap of 1.5 eV is DD-RSH-CAM's by our DFT code. The step from the perfect cell's highest filled level to the valence-band top is 0.29 eV, by two DD-RSH-CAM runs in our DFT code on r²SCAN+rVV10's structures: the perfect supercell at its one k-point, and the crystal's own cell on a k-mesh. Having only one k-point shifts that level, usually downwards through the exact exchange, and counting the step from it cancels that error. DD-RSH-CAM's share of exact exchange falls from 100% at short range to 8% at long range, which is the inverse of the crystal's electronic permittivity, and is half way between at 0.4 Å.", "As the Fermi level rises through the gap, the defect's charge goes from +1 to −1. (+1/−1) lies 0.83 eV above the valence-band top and 0.68 eV below the conduction-band bottom. It takes more than one electron at once (negative U), and there the charge 0 lies 0.67 eV higher by a hydrogen-like estimate.", "Counting from the valence-band top, the study from r²SCAN+rVV10's energies, in HSE06's gap of 1.6 eV, has (+1/−1) unsettled at 0.77 eV.", "At a charge of +1, it has 1 S at 1.34 Å, and one Ge atom has moved 0.8 Å away from it. At a charge of −1, it has 2 Ge at 1.77 Å.", "Not every starting structure settled in the search for a distortion that traps a hole at a charge of −1, so a lower state at a charge of 0 may have been missed."]}, "run_times": {"this_property": ["Our DFT code, r²SCAN DFPT permittivity and Born charges with their ground state (8 atoms, 120 k-points, 360-point k-mesh for the density and further k-points of its own for the field's response): 6.0 min on 4 vCPUs (Intel Xeon Platinum 8488C).", "Our DFT code, RPA@r²SCAN dielectric matrix at one q-point with its ground state (8 atoms, 4 k-points, 747 empty bands, 150 eV screening cutoff): 17 s on 16 vCPUs (AMD EPYC).", "Our DFT code, DD-RSH-CAM single point (8 atoms, 96 k-points): 99 s on 16 vCPUs (AMD EPYC).", "Our DFT code, DD-RSH-CAM's screened stand-in single point with band energies (8 atoms, 96 k-points, bands at 4 k-points): 2.3 min on 16 vCPUs (AMD EPYC).", "Our DFT code, r²SCAN single point, 2 runs (8 atoms): 10 s (60 k-points) and 10 s (210 k-points) on 4 vCPUs (Intel Xeon 6975P-C).", "Our DFT code, r²SCAN single point with band energies, 5 runs (8 atoms): from 6 s (60 k-points, bands at 10 k-points) to 17 s (60 k-points, bands at 84 k-points) on 4 vCPUs, summing to 50 s.", "Our DFT code, HSE06 single point with band energies (8 atoms, 96 k-points, bands at 4 k-points): 69 s on 16 vCPUs (AMD EPYC).", "Our DFT code, r²SCAN DFPT Γ-point phonons, permittivity and Born charges with their ground state (8 atoms, 120 k-points, 360-point k-mesh for the density and further k-points of its own for the field's response): 1.8 min on 16 vCPUs (AMD EPYC).", "pydefect, finite-size charge corrections, 14 runs: 2 s each on 4 vCPUs (AMD EPYC), summing to 28 s.", "Our DFT code, DD-RSH-CAM single point of the perfect supercell for the step to the valence-band top (48 atoms, 1 k-point): 55 s on 16 vCPUs (Intel Xeon).", "Our DFT code, DD-RSH-CAM single point with band edges for the step to the valence-band top (8 atoms, 126 k-points): 87 s on 16 vCPUs (Intel Xeon).", "Its runs, timed or not, include those on the perfect crystal, and the semilocal search for the defect's structures."]}}